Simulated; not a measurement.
{"formula": "Ti4GaCN2", "space_group": "P6_3/mmc", "property": "relaxed structure and formation energy", "method": {"name": "r²SCAN", "program": "dft", "known_error": "On compounds other than oxides and halides in our tests, it missed measured formation enthalpies by 0.06 eV per atom and volumes by 1.6% on average. Its competing phases and elements may have used any of our builds. Put on one zero, their energies agreed within 0.13 meV per atom in nine of ten, but about one magnetic run in fifty ended in another state."}, "notes": ["A learned potential took the relaxation's first steps, and DFT finished it. No distortion of lower symmetry was looked for, except any that an order of spins or orbitals brings, so the crystal may be unstable against one.", "The hull is built from a list of measured and predicted phases of these elements, in the same method. Most of those were relaxed by a learned potential and then loosely by DFT, which in a few left the potential's cell as it was.", "In our tests the cohesive energies of 22 transition metals missed by 0.4 eV per atom on average, and a compound carries its elements' errors in proportion.", "The states at the Fermi level are averaged over about 0.1 eV.", "A label such as Ti1 counts that element's sites, in the structure's order.", "Our list of phases has no other structure of this formula, so none was compared."], "values": {"formation_energy_eV_per_atom": -1.409, "energy_above_hull_meV_per_atom": 11, "cohesive_energy_eV_per_atom": 6.25, "band_gap_eV": 0.0, "states_at_fermi_level_per_eV_per_atom": 0.5, "unenhanced_sommerfeld_coefficient_mJ_per_K2_per_mol_of_atoms": 1.18, "density_g_per_cm3": 5.5, "volume_Å3_per_atom": 11.36, "magnetic_order": "none", "dimensions_of_bonding": 3, "is_polar": false, "nearest_neighbours_Å": {"Ti–N": 2.07, "Ti–C": 2.13, "Ti–Ga": 2.77}, "neighbours": {"Ti1": "3 N at 2.07 Å, 3 Ga at 2.77 Å and 9 Ti (3 at 2.95 and 6 at 3.01 Å)", "Ti2": "3 C at 2.13 Å, 3 N at 2.15 Å and 12 Ti (3 at 2.95, 6 at 3.01 and 3 at 3.02 Å) [TiC₃N₃ octahedron]", "Ga": "6 Ti at 2.77 Å and 6 Ga at 3.01 Å [anticuboctahedron]", "C": "6 Ti at 2.13 Å", "N": "6 Ti (3 at 2.07 and 3 at 2.15 Å)"}, "lowest_mixture_of_other_formulas": [{"formula": "GaTi4N3", "space_group": "P6_3/mmc", "share_of_atoms": 0.6, "formation_energy_eV_per_atom": -1.653, "structure_is_by_analogy": true}, {"formula": "Ti3GaC2", "space_group": "P6_3/mmc", "share_of_atoms": 0.3, "formation_energy_eV_per_atom": -0.925, "structure_is_by_analogy": true}, {"formula": "Ti2CN", "space_group": "I4_1/amd", "share_of_atoms": 0.1, "formation_energy_eV_per_atom": -1.506, "structure_is_from": "our own calculations"}], "energy_above_that_mixture_meV_per_atom": 11}, "structure": {"cell": {"a": 3.015, "c": 23.093}, "sites": [["Ti", "4e", 0, 0, 0.1568], ["Ti", "4f", "1/3", "2/3", 0.0534], ["Ga", "2c", "1/3", "2/3", 0.25], ["C", "2a", 0, 0, 0], ["N", "4f", "1/3", "2/3", 0.6084]], "relaxed_in": "r²SCAN", "before_relaxation": {"source": "a calculated one, made by putting other elements into a structure from the Materials Project or the Crystallography Open Database and relaxing it with the learned potential PET-OMat", "space_group": "P6_3/mmc", "cell": {"a": 3.037, "c": 23.191}, "sites": [["Ti", "4e", 0, 0, 0.1557], ["Ti", "4f", "1/3", "2/3", 0.0526], ["Ga", "2c", "1/3", "2/3", 0.25], ["C", "2a", 0, 0, 0], ["N", "4f", "1/3", "2/3", 0.6083]]}}, "notes_on_the_results": {"notes": ["Through its 3 N, Ti1 shares edges with 3 Ti, and corners with 9 Ti (Ti–N–Ti 94 to 177°). Through its 3 C and 3 N, Ti2 shares edges with 12 Ti, and corners with 6 Ti (Ti–N/C–Ti 177 to 180°). That count leaves out Ga.", "The formation energy is relative to ω-Ti (lower in r²SCAN than its usual form), α-Ga, graphite and N₂ molecules.", "No lower state came from starting with parallel or opposed spins."]}, "run_times": {"relaxation_and_ground_state": ["r²SCAN single point, 8 runs (16 atoms): from 11 s (288 k-points, light settings) to 45 s (288 k-points, spin-polarised, light settings) on 4 vCPUs (AMD EPYC), summing to 3.4 min.", "r²SCAN single point, 3 runs (spin-polarised, light settings): from 8 s (16 atoms, 288 k-points) to 34 s (32 atoms, 144 k-points) on 16 vCPUs (AMD EPYC), summing to 74 s.", "r²SCAN relaxation, 2 runs (16 atoms): 13 s (288 k-points, 7 steps) and 14 s (768 k-points, 4 steps) on 16 vCPUs (AMD EPYC).", "r²SCAN single point with band energies (16 atoms, 338 k-points, bands at 122 k-points): 11 s on 16 vCPUs (AMD EPYC).", "Together these used 44 vCPU-minutes."]}}